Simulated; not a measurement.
{"formula": "BaCuBiP", "space_group": "P4/nmm", "property": "relaxed structure and formation energy", "method": {"name": "r²SCAN+rVV10", "program": "dft"}, "notes": ["A learned potential took the relaxation's first steps, and DFT finished it. No distortion of lower symmetry was looked for, except any that an order of spins or orbitals brings, so the crystal may be unstable against one.", "The values with spin–orbit coupling rest on a further run, with no atom moved. All the others leave it out.", "The hull is built from a list of measured and predicted phases of these elements, in the same method. Most of those were relaxed by a learned potential and then loosely by DFT, which in a few left the potential's cell as it was.", "In our tests the cohesive energies of 22 transition metals missed by 0.4 eV per atom on average, and a compound carries its elements' errors in proportion.", "Without spin–orbit coupling, which lowers free atoms of Tl, Pb, Bi and Po, the cohesive energy is too high.", "The states at the Fermi level are averaged over about 0.1 eV.", "The formation energy is relative to bcc Ba, fcc Cu, rhombohedral Bi and black P (measured enthalpies usually start from red P or else from white P, which lies higher).", "Our list of phases has no other structure of this formula, so none was compared."], "values": {"formation_energy_eV_per_atom": -0.647, "energy_above_hull_meV_per_atom": 81, "cohesive_energy_eV_per_atom": 3.76, "band_gap_eV": 0.0, "states_at_fermi_level_per_eV_per_atom": 0.5, "unenhanced_sommerfeld_coefficient_mJ_per_K2_per_mol_of_atoms": 1.19, "density_g_per_cm3": 6.99, "volume_Å3_per_atom": 26.19, "magnetic_order": "none", "formation_energy_with_spin_orbit_eV_per_atom": -0.65, "band_gap_with_spin_orbit_eV": 0.0, "states_at_fermi_level_with_spin_orbit_per_eV_per_atom": 0.42, "dimensions_of_bonding": 3, "is_polar": false, "nearest_neighbours_Å": {"Cu–P": 2.43, "Bi–Bi": 3.04, "Ba–Cu": 3.32}, "neighbours": {"Ba": "4 Cu at 3.32 Å, 5 P (4 at 3.35 and 1 at 3.67 Å) and 4 Bi at 3.80 Å", "Cu": "4 P at 2.43 Å, 4 Cu at 3.04 Å and 4 Ba at 3.32 Å [CuP₄ tetrahedron, angles 103 to 124°]", "Bi": "4 Bi at 3.04 Å and 4 Ba at 3.80 Å", "P": "4 Cu at 2.43 Å and 4 Ba at 3.35 Å"}, "lowest_mixture_of_other_formulas": [{"formula": "Ba2Cu3P4", "space_group": "Ibam", "share_of_atoms": 0.45, "formation_energy_eV_per_atom": -0.745, "structure_is_from": "the Materials Project"}, {"formula": "BaBi2", "space_group": "P2_1/m", "share_of_atoms": 0.375, "formation_energy_eV_per_atom": -0.817, "structure_is_by_analogy": true}, {"formula": "BaCu4P2", "space_group": "Cmmm", "share_of_atoms": 0.175, "formation_energy_eV_per_atom": -0.493, "structure_is_from": "OQMD"}], "energy_above_that_mixture_meV_per_atom": 81}, "structure": {"origin_choice": 2, "cell": {"a": 4.296, "c": 11.353}, "sites": [["Ba", "2c", 0.25, 0.25, 0.2235], ["Cu", "2a", 0.75, 0.25, 0], ["Bi", "2b", 0.75, 0.25, 0.5], ["P", "2c", 0.25, 0.25, 0.9001]], "relaxed_in": "r²SCAN+rVV10", "before_relaxation": {"source": "a calculated one from the Alexandria database", "space_group": "P4/nmm", "origin_choice": 2, "cell": {"a": 4.346, "c": 11.513}, "sites": [["Ba", "2c", 0.25, 0.25, 0.2219], ["Cu", "2a", 0.75, 0.25, 0], ["Bi", "2b", 0.75, 0.25, 0.5], ["P", "2c", 0.25, 0.25, 0.9005]]}}, "notes_on_the_results": {"notes": ["Through its 5 P, Ba shares faces with 4 Cu, edges with 8 Ba, and corners with 4 Ba (Ba–P–Ba 130°) and 8 Cu. Through its 4 P, Cu shares faces with 4 Ba, edges with 4 Cu, and corners with 8 Ba and 4 Cu (Cu–P–Cu 124°). That count leaves out Bi.", "No lower state came from starting with parallel or opposed spins."], "on_the_method": {"known_error": "On compounds with a large volume per atom in our tests, it missed measured formation enthalpies by 0.06 eV per atom and volumes by 1.7% on average. Its competing phases and elements may have used any of our builds. Put on one zero, their energies agreed within 0.13 meV per atom in nine of ten, but about one magnetic run in fifty ended in another state."}}, "run_times": {"relaxation_and_ground_state": ["The learned potential PET-MAD, first guess at the structure, which DFT may not use (8 atoms): 13 s on 4 vCPUs (Intel Xeon).", "r²SCAN+rVV10 single point, 6 runs (8 atoms): from 9 s (50 k-points, spin-polarised) to 42 s (144 k-points, spin-polarised, light settings) on 4 vCPUs (Intel Xeon), summing to 2.5 min.", "r²SCAN+rVV10 single point, 3 runs (16 atoms, 72 k-points, spin-polarised, light settings): 17 s each on 16 vCPUs (Intel Xeon), summing to 51 s.", "r²SCAN+rVV10 relaxation (8 atoms, 196 k-points, 5 steps): 9 s on 16 vCPUs (Intel Xeon).", "r²SCAN+rVV10 single point with band energies (8 atoms, 256 k-points, bands at 121 k-points): 9 s on 16 vCPUs (Intel Xeon).", "r²SCAN+rVV10 single point with density of states (8 atoms, 147 k-points, 1,176-point k-mesh for the density of states): 10 s on 16 vCPUs (Intel Xeon).", "r²SCAN+rVV10+SOC single point with density of states (8 atoms, 147 k-points, 1,176-point k-mesh for the density of states): 26 s on 16 vCPUs (Intel Xeon).", "Together these used 39 vCPU-minutes."]}}